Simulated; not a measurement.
{"material": "amorphous SiO₂/largely crystalline HfO₂ with an oxide layer of 75% Sc and 25% Ga", "family": "dipole layers between amorphous silica and largely crystalline hafnia", "design": {"dopant": "Ga", "codopant": "Sc", "share": 75}, "added_cations_1e14_per_cm2": {"Ga": 1.81, "Sc": 5.44}, "method": "Learned potentials made this structure. NEP89 quenched the two films, and PET-MAD relaxed them, and then, with every mass set to 25 u, melted the middle of the stack at 5000 K, held it at 3200 K for 4.5 ps, cooled it to 1400 K in 9 ps and then to 100 K, and relaxed it. r²SCAN at 500 eV (PAW, Γ point, dipole correction) then relaxed it for up to 12 steps, towards 0.12 eV/Å. Atoms tagged 0 stayed where the potentials put them, and those tagged 2 moved as one body. The undoped stacks' and crystalline oxides' values were calculated beforehand in the DFT code, with the same PAW files. A threshold shift is the vacuum step of a blank, which is the same stack with a layer of HfO₂, less this stack's.", "check_against_measurements": "This method missed its check: for six elements, differences between mean shifts were 0.32 V off, where 0.25 was allowed and predicting no change gives 0.44. That supports a large change's direction, and not its size. The other quantities are unchecked. No measured shift was compared for Ga. Measured with Sc alone, in other stacks: −0.05 V for a whole film of its oxide, with fixed charge taken out (Adachi et al., ECS Transactions 11(4), 157, 2007).", "limits": "There is no silicon channel, gate metal or fixed charge, and the layer was put at the interface by hand. The potentials have no explicit long-range electrostatics. PET-MAD's energies favour large dipoles more than r²SCAN's do, so it probably exaggerates differences between layers. The slab's free faces can set its gap. The melt's height is fixed by an assumed volume for each oxide, which the added thickness mostly repeats.", "note": "This is one small glass. Its step scatters from glass to glass by 0.6 to 1.2 V, depending on the layer, so only the mean of many is a prediction. A state's shares are as the DFT code divides it among the atoms, and another division would give other shares.", "zero_of_the_shifts": "The blank only adds HfO₂ to HfO₂, which should shift nothing, yet its vacuum step lies 0.26 ± 0.05 V from that of the stack with no layer, for an unknown cause. So the zero of these shifts is unsure by about that much, and those from the blank were mostly more negative than the measured ones. This layer's mean shift is negative from the blank and positive from the stack with no layer, so the calculation doesn't show which way it moves a threshold.", "threshold_shift_of_all_cells_V": {"mean": -0.206, "standard_error": 0.065, "cells": 125, "mean_from_the_stack_with_no_layer": 0.062}, "r2SCAN": {"vacuum_step_hafnia_less_silica_eV": -1.218, "slab_gap_eV": 3.934, "highest_filled_state_shares": {"O": 0.94, "Si": 0.01, "Hf": 0.01, "Ga": 0.02, "Sc": 0.02}, "lowest_empty_state_shares": {"O": 0.33, "Si": 0.02, "Hf": 0.07, "Ga": 0.03, "Sc": 0.56}, "threshold_shift_V": -0.39, "largest_force_left_eV_per_angstrom": 0.072, "dopants": {"Ga": {"effective_coordination_number": 3.77, "oxygen_bond_angstrom": 1.847, "share_of_its_oxygens_on_Si": 0.38, "share_of_its_oxygens_on_Hf": 0.38}, "Sc": {"effective_coordination_number": 4.72, "oxygen_bond_angstrom": 2.077, "share_of_its_oxygens_on_Si": 0.42, "share_of_its_oxygens_on_Hf": 0.58}}, "Si_O_Si_bridges": 42, "oxygens_on_one_Si": 12, "O_O_bonds": 0}, "structure_from_the_learned_potentials": {"cell_angstrom": [10.5, 10.5, 28.0], "elements": "O O O Si O Si O Si O O O Si Si O Si O Si O O Si O O O Si Si O O O Si Si O Si O Si O Si O Si O Si O O Si O Si O O O O Si O O O O O O O O O O Si O Si O Si O O O O O Si O Hf Hf O Hf O O O O O O Hf O Hf Hf O Hf O Hf O O O O O Hf Hf Hf O O Hf O Hf O O O O Hf Hf O O O Hf O O O Hf O O Hf O O O Hf O O O O O O Hf O Hf O O O Hf O O Hf O O Hf O Ga O O O O O O Sc Sc Sc Ga O Sc O O O Sc O O Sc", "tags": "11101001101000111110100100000011100101010110010010110101001111001000111022211212212212111122111211121212112121212212112221222121211121221212122111111111111111111111", "positions_angstrom": [[2.588, 5.824, 9.856], [5.315, 5.18, 14.049], [4.89, 0.183, 9.769], [3.048, 6.274, 8.341], [1.773, 2.727, 17.236], [3.704, 4.766, 5.876], [3.866, 1.414, 7.386], [5.803, 9.592, 10.586], [7.961, 2.052, 12.437], [5.513, 8.206, 5.261], [5.112, 2.67, 13.2], [8.765, 9.824, 6.194], [5.03, 0.634, 8.203], [2.208, 0.648, 5.437], [10.433, 9.184, 11.476], [4.883, 8.806, 11.659], [5.651, 7.271, 8.86], [7.658, 6.633, 11.233], [8.397, 1.379, 9.752], [8.962, 6.721, 6.385], [0.602, 5.164, 14.923], [8.94, 5.704, 7.665], [10.147, 10.12, 5.349], [1.937, 4.947, 14.023], [7.987, 1.631, 8.18], [7.657, 6.452, 5.414], [0.04, 3.918, 8.822], [5.44, 9.821, 7.312], [5.764, 9.775, 5.704], [8.961, 4.293, 8.461], [1.251, 9.472, 12.377], [8.707, 6.708, 12.446], [0.714, 1.385, 9.058], [3.611, 1.467, 5.786], [2.461, 5.691, 5.273], [4.405, 6.105, 15.062], [8.666, 0.412, 7.384], [8.295, 0.927, 11.295], [1.766, 6.825, 7.52], [1.108, 10.293, 9.032], [6.324, 6.992, 7.458], [8.035, 4.44, 9.773], [2.546, 4.72, 11.061], [6.371, 1.542, 8.253], [6.106, 6.777, 5.853], [6.409, 8.517, 9.557], [8.414, 3.063, 7.531], [5.112, 5.533, 5.45], [0.024, 9.35, 9.862], [1.471, 6.856, 5.911], [5.767, 5.897, 9.721], [9.478, 10.474, 11.945], [4.819, 0.511, 5.109], [1.613, 5.036, 12.386], [8.879, 8.308, 6.79], [4.015, 4.604, 11.714], [3.632, 4.993, 7.496], [3.628, 3.132, 5.463], [2.939, 6.224, 14.387], [2.442, 10.135, 9.893], [6.97, 5.312, 10.613], [2.441, 1.271, 12.818], [1.202, 9.896, 5.856], [1.726, 8.403, 5.376], [5.181, 4.203, 12.738], [1.096, 9.805, 7.46], [4.09, 7.516, 8.539], [7.354, 10.024, 5.377], [6.515, 4.382, 11.836], [2.105, 3.333, 10.339], [0.646, 2.798, 9.852], [10.402, 6.494, 5.643], [4.091, 9.537, 22.457], [9.348, 9.532, 22.469], [5.238, 0.784, 22.891], [0.642, 0.955, 17.065], [1.67, 4.293, 19.242], [0.312, 2.532, 21.072], [7.285, 9.856, 14.223], [5.564, 6.036, 21.072], [5.234, 4.287, 22.886], [4.656, 10.499, 13.456], [4.087, 6.034, 22.456], [8.094, 2.532, 20.886], [3.516, 1.754, 14.438], [1.429, 0.784, 21.354], [4.455, 2.643, 17.27], [0.508, 7.699, 17.446], [9.932, 0.192, 15.519], [8.254, 6.007, 18.734], [0.315, 9.534, 21.074], [8.089, 6.036, 20.885], [1.703, 0.839, 19.071], [9.811, 2.616, 17.144], [1.964, 0.91, 15.397], [1.424, 7.783, 21.35], [5.71, 4.264, 17.635], [3.057, 2.556, 18.776], [6.978, 0.722, 19.14], [2.798, 0.789, 22.83], [5.598, 0.944, 17.434], [10.491, 7.778, 22.884], [3.048, 6.05, 18.787], [5.234, 7.784, 22.887], [6.941, 7.804, 19.192], [9.505, 0.528, 18.467], [8.052, 0.784, 22.847], [3.101, 9.553, 18.679], [4.089, 2.534, 22.459], [2.802, 3.633, 14.411], [2.837, 6.031, 20.867], [1.72, 7.771, 19.248], [1.425, 4.282, 21.352], [2.843, 9.545, 20.869], [9.481, 7.854, 18.721], [5.569, 9.537, 21.077], [8.461, 2.433, 18.682], [4.201, 0.828, 18.976], [2.794, 4.285, 22.825], [9.346, 2.53, 22.469], [0.309, 6.031, 21.069], [6.946, 4.351, 19.26], [8.049, 7.785, 22.842], [6.679, 4.285, 21.368], [10.491, 4.281, 22.886], [7.011, 2.636, 17.328], [2.842, 2.532, 20.868], [7.407, 9.348, 16.965], [2.795, 7.786, 22.819], [6.884, 5.989, 17.239], [8.241, 9.51, 18.822], [9.838, 8.002, 15.744], [9.343, 6.03, 22.468], [1.534, 9.444, 17.299], [8.048, 4.283, 22.842], [8.098, 9.542, 20.886], [0.432, 4.272, 17.578], [10.495, 0.781, 22.889], [4.2, 7.661, 18.648], [6.684, 0.785, 21.371], [5.444, 1.299, 15.431], [5.568, 2.534, 21.078], [6.679, 7.785, 21.369], [1.665, 6.049, 17.312], [9.472, 3.362, 12.637], [4.245, 4.412, 19.024], [5.128, 7.58, 15.156], [10.19, 2.687, 11.127], [8.077, 7.224, 13.841], [9.464, 4.261, 19.026], [6.939, 10.441, 11.41], [6.407, 1.146, 13.709], [3.052, 10.199, 11.762], [9.373, 6.134, 15.081], [8.606, 9.422, 15.46], [9.198, 5.196, 12.915], [0.602, 0.797, 13.812], [9.854, 7.732, 11.907], [9.582, 5.811, 17.078], [10.332, 2.524, 13.941], [5.704, 8.784, 13.633], [4.388, 5.584, 16.614], [4.657, 9.634, 17.24], [5.745, 7.872, 17.334]]}, "structure_after_r2SCAN": {"cell_angstrom": [10.5, 10.5, 28.0], "elements": "O O O Si O Si O Si O O O Si Si O Si O Si O O Si O O O Si Si O O O Si Si O Si O Si O Si O Si O Si O O Si O Si O O O O Si O O O O O O O O O O Si O Si O Si O O O O O Si O Hf Hf O Hf O O O O O O Hf O Hf Hf O Hf O Hf O O O O O Hf Hf Hf O O Hf O Hf O O O O Hf Hf O O O Hf O O O Hf O O Hf O O O Hf O O O O O O Hf O Hf O O O Hf O O Hf O O Hf O Ga O O O O O O Sc Sc Sc Ga O Sc O O O Sc O O Sc", "tags": "11101001101000111110100100000011100101010110010010110101001111001000111022211212212212111122111211121212112121212212112221222121211121221212122111111111111111111111", "positions_angstrom": [[2.533, 5.883, 9.834], [5.242, 5.307, 14.056], [4.911, 0.204, 9.781], [3.048, 6.274, 8.341], [1.756, 3.009, 16.926], [3.704, 4.766, 5.876], [3.866, 1.414, 7.386], [5.89, 9.62, 10.527], [7.98, 2.177, 12.329], [5.513, 8.206, 5.261], [5.126, 2.844, 13.036], [8.765, 9.824, 6.194], [5.03, 0.634, 8.203], [2.208, 0.648, 5.437], [10.491, 9.289, 11.475], [5.03, 8.747, 11.579], [5.653, 7.313, 8.843], [7.894, 6.684, 10.864], [8.482, 1.426, 9.711], [8.962, 6.721, 6.385], [0.537, 5.243, 14.862], [8.94, 5.704, 7.665], [10.147, 10.12, 5.349], [1.868, 5.047, 13.93], [7.987, 1.631, 8.18], [7.657, 6.452, 5.414], [0.04, 3.918, 8.822], [5.44, 9.821, 7.312], [5.764, 9.775, 5.704], [8.961, 4.293, 8.461], [1.322, 9.574, 12.338], [8.664, 6.835, 12.251], [0.803, 1.409, 9.052], [3.611, 1.467, 5.786], [2.461, 5.691, 5.273], [4.294, 6.332, 14.919], [8.666, 0.412, 7.384], [8.37, 1.014, 11.252], [1.766, 6.825, 7.52], [1.153, 10.308, 9.014], [6.324, 6.992, 7.458], [7.98, 4.355, 9.744], [2.528, 4.792, 11.033], [6.371, 1.542, 8.253], [6.106, 6.777, 5.853], [6.463, 8.572, 9.458], [8.414, 3.063, 7.531], [5.112, 5.533, 5.45], [0.043, 9.417, 9.862], [1.471, 6.856, 5.911], [5.759, 5.944, 9.708], [9.556, 10.596, 11.941], [4.819, 0.511, 5.109], [1.527, 5.103, 12.301], [8.879, 8.308, 6.79], [3.999, 4.806, 11.686], [3.632, 4.993, 7.496], [3.628, 3.132, 5.463], [2.833, 6.375, 14.232], [2.507, 10.096, 9.82], [7.011, 5.376, 10.524], [2.5, 1.395, 12.621], [1.202, 9.896, 5.856], [1.726, 8.403, 5.376], [5.173, 4.4, 12.694], [1.096, 9.805, 7.46], [4.09, 7.516, 8.539], [7.354, 10.024, 5.377], [6.553, 4.679, 11.89], [2.149, 3.385, 10.315], [0.698, 2.82, 9.834], [10.402, 6.494, 5.643], [4.076, 9.821, 22.145], [9.333, 9.816, 22.157], [5.223, 1.068, 22.579], [0.636, 1.243, 16.814], [1.654, 4.588, 18.907], [0.296, 2.816, 20.761], [7.353, 10.045, 14.006], [5.548, 6.32, 20.76], [5.219, 4.571, 22.574], [4.738, 10.612, 13.178], [4.072, 6.318, 22.144], [8.079, 2.816, 20.574], [3.548, 1.909, 14.245], [1.414, 1.068, 21.043], [4.434, 2.91, 16.956], [0.497, 7.993, 17.152], [9.96, 0.417, 15.311], [8.22, 6.288, 18.43], [0.299, 9.818, 20.762], [8.074, 6.32, 20.574], [1.676, 1.127, 18.773], [9.781, 2.884, 16.847], [2.002, 1.085, 15.194], [1.408, 8.067, 21.039], [5.679, 4.523, 17.36], [3.034, 2.85, 18.468], [6.96, 1.002, 18.85], [2.782, 1.073, 22.518], [5.581, 1.204, 17.196], [10.476, 8.062, 22.572], [3.028, 6.305, 18.467], [5.218, 8.068, 22.576], [6.921, 8.084, 18.893], [9.493, 0.815, 18.202], [8.037, 1.068, 22.536], [3.079, 9.821, 18.397], [4.073, 2.818, 22.147], [2.792, 3.774, 14.276], [2.822, 6.315, 20.556], [1.691, 8.038, 18.939], [1.41, 4.566, 21.04], [2.827, 9.829, 20.557], [9.454, 8.145, 18.401], [5.554, 9.821, 20.766], [8.443, 2.737, 18.378], [4.17, 1.116, 18.7], [2.779, 4.569, 22.513], [9.33, 2.814, 22.157], [0.294, 6.315, 20.757], [6.937, 4.615, 18.951], [8.033, 8.069, 22.53], [6.664, 4.569, 21.056], [10.476, 4.565, 22.575], [6.989, 2.911, 17.026], [2.826, 2.816, 20.556], [7.39, 9.622, 16.701], [2.78, 8.07, 22.508], [6.831, 6.256, 16.941], [8.242, 9.803, 18.536], [9.806, 8.224, 15.393], [9.328, 6.314, 22.156], [1.515, 9.712, 17.026], [8.033, 4.567, 22.53], [8.082, 9.826, 20.574], [0.412, 4.549, 17.204], [10.48, 1.065, 22.577], [4.174, 7.944, 18.421], [6.668, 1.069, 21.06], [5.433, 1.432, 15.203], [5.553, 2.818, 20.766], [6.663, 8.069, 21.057], [1.624, 6.357, 17.007], [9.499, 3.509, 12.562], [4.239, 4.655, 18.77], [5.045, 7.786, 14.96], [10.245, 2.7, 11.114], [7.785, 7.344, 13.519], [9.446, 4.555, 18.696], [7.037, 10.484, 11.311], [6.379, 1.265, 13.48], [3.152, 10.251, 11.691], [9.295, 6.364, 14.852], [8.633, 9.692, 15.246], [9.186, 5.367, 12.825], [0.663, 0.966, 13.601], [9.871, 7.88, 11.972], [9.516, 6.104, 16.793], [10.415, 2.708, 13.839], [5.908, 8.803, 13.453], [4.26, 5.883, 16.49], [4.631, 9.895, 16.994], [5.705, 8.146, 17.116]]}, "run_times": ["melt and quench of 2 cells with the learned potential PET-MAD, 64 runs (164 atoms): 4,152 to 5,146 s each on 4 vCPUs (AMD EPYC).", "r²SCAN relaxation, 127 runs (164 atoms): 97 to 1,127 s each on 16 vCPUs (AMD EPYC, Intel Xeon).", "HSE06 single point, 4 runs (164 atoms): 407 to 981 s each on 16 vCPUs (AMD EPYC, Intel Xeon)."]}